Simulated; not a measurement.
{"formula": "V4FeRh", "space_group": "P4/mmm", "property": "magnetic ground state among collinear orders", "method": {"name": "r²SCAN", "program": "dft", "known_error": "On metals of V to Ni other than oxides and halides in our tests, it told rightly whether a magnet has a net moment or is an antiferromagnet in 82 of 96, made strong magnets' net moments 14% too large on average, and gave moments to 13 of 22 that have no magnetic order. Its competing phases and elements may have used any of our builds. Put on one zero, their energies agreed within 0.13 meV per atom in nine of ten, but about one magnetic run in fifty ended in another state."}, "notes": ["The moments are spins alone, and a site's is that within a sphere whose radius is about 0.4 of its atom's shortest bond.", "A label such as V1 counts that element's sites, in the structure's order.", "The polarisation is averaged over about 0.1 eV.", "Moments that are too large can reverse the polarisation's sign, as they do in iron.", "r²SCAN puts the magnetic metals Cr, Fe and Co too low in energy beside many of their compounds, so one that has been made can seem unstable, most of all where that element is among its competing phases.", "In our tests r²SCAN made most magnetic metals' net moments too large, a few by over half. A weak moment can be several times too large, and even a large one may not be real."], "caution": "Some of these results are doubtful; see the notes after them.", "structure": {"cell": {"a": 2.97, "c": 8.973}, "sites": [["V", "2g", 0, 0, 0.3257], ["V", "2h", 0.5, 0.5, 0.1614], ["Fe", "1a", 0, 0, 0], ["Rh", "1d", 0.5, 0.5, 0.5]], "relaxed_in": "r²SCAN", "starting_structure": "a calculated one from the Alexandria database"}, "values": {"magnetic_order": "ferrimagnetic", "kind_of_order_is_decided_in_this_method": true, "net_moment_μB_per_formula_unit": 1.15, "magnetisation_T": 0.17, "site_moments_μB": {"V1": 0.84, "V2": -1.25, "Fe": 2.35}, "spin_polarisation_at_fermi_level_percent": 39, "list_of_orders": [{"order": "the ground state's order (spins opposed in all of the Fe–V2 pairs at 2.55 Å, none of the Fe–V1 pairs at 2.92 Å, none of the V1–V1 pairs at 2.97 Å and none at 3.13 Å)", "energy_meV_per_magnetic_atom": 0}, {"order": "spins opposed in all of the Fe–V2 pairs at 2.55 Å, none of the Fe–V1 pairs at 2.92 Å, none of the V1–V1 pairs at 2.97 Å and all at 3.13 Å (0.2 to 1.1 μB on V)", "energy_meV_per_magnetic_atom": 24}, {"order": "spins opposed in none of the Fe–V1 pairs at 2.92 Å, half of the V1–V1 pairs at 2.97 Å and all at 3.13 Å (0.7 μB on only half of the V)", "energy_meV_per_magnetic_atom": 64}]}, "ground_state": {"method": "r²SCAN", "program": "dft", "energy_above_hull_meV_per_atom": 71}, "notes_on_the_results": {"notes": ["By their coarse meshes of k-points, the list's energies can be several meV off.", "Spins are opposed in all of the Fe–V2 pairs at 2.55 Å and in all of the V1–V2 pairs at 2.57 Å.", "This is the lowest state found from 35 collinear starts. The list's distances and energies, per V or Fe atom, are from rougher runs with fewer k-points, on the structure relaxed from parallel spins. Some spins of a parallel start turned over by themselves, so there is no relaxed parallel state to compare with. The list leaves out further states, from +67 up."]}}